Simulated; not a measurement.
{"material": "amorphous Si₆₁Sr₃₉ oxide", "nominal_atomic_percent": {"O": 61.69, "Si": 23.37, "Sr": 14.94}, "how_its_cells_were_made": "The learned potential PET-MAD-S 1.6 cooled 6 melts of about 100 atoms (starting temperature 3600 to 4100 K) at 79 to 91 K/ps, with its pressure corrected to DFT's, to 45% of their starting temperature, and then to 300 K in a few ps. VASP, in r²SCAN+rVV10 without spin, then relaxed each glass's atoms and volume at 0 K. Springs kept the hot anions from pairing. So fast a quench leaves more disorder than a real glass has, and the composition may really crystallise or unmix.", "cell": "Number 2 of 6. One cell's values scatter about the glass's.", "atoms_in_the_cell": {"O": 63, "Si": 24, "Sr": 15}, "structure": {"method": "A learned potential's quench, last relaxed in r²SCAN+rVV10 by our DFT code.", "cubic_cell_side_angstrom": 11.397, "positions_angstrom": {"O": [[3.42, 6.03, 8.23], [8.02, 5.02, 4.17], [5.35, 8.47, 4.82], [1.49, 9.46, 3.2], [5.11, 0.75, 8.19], [5.09, 1.58, 10.68], [1.26, 2.52, 4.14], [10.45, 10.09, 3.65], [9.13, 10.73, 5.87], [5.53, 5.58, 3.74], [9.97, 0.92, 7.72], [9.52, 1.98, 5.42], [8.72, 4.18, 1.03], [11.38, 7.51, 3.58], [0.41, 9.12, 5.78], [6.29, 3.58, 0.26], [8.09, 8.02, 10.11], [7.48, 6.61, 8.01], [6.51, 3.01, 3.51], [9.32, 10.02, 0.12], [1.41, 10.46, 0.11], [9.5, 0.78, 10.17], [7.44, 0.45, 0.39], [4.06, 5.15, 1.66], [5.0, 0.75, 5.69], [6.27, 4.36, 5.96], [11.03, 6.14, 0.49], [6.17, 10.1, 6.82], [1.42, 1.69, 0.23], [6.82, 9.31, 0.49], [7.91, 11.07, 3.5], [1.93, 4.75, 3.68], [2.38, 0.78, 6.65], [10.57, 9.93, 8.76], [0.77, 6.12, 7.46], [10.38, 4.12, 7.86], [1.99, 7.27, 0.8], [3.08, 0.32, 4.02], [1.67, 4.58, 0.8], [3.02, 0.21, 9.8], [4.89, 7.88, 7.24], [0.05, 4.45, 5.52], [5.43, 10.56, 10.27], [6.68, 5.89, 1.38], [0.6, 0.61, 9.32], [2.05, 3.87, 8.04], [3.6, 9.99, 6.14], [3.22, 8.51, 9.22], [5.48, 7.14, 9.71], [9.67, 6.25, 6.39], [7.54, 5.48, 10.35], [3.89, 3.1, 4.72], [3.12, 2.83, 2.17], [3.78, 3.69, 10.93], [8.43, 8.63, 4.58], [9.93, 1.05, 1.34], [10.8, 3.92, 2.89], [5.11, 10.86, 1.48], [5.73, 3.58, 9.0], [7.42, 1.08, 6.91], [1.47, 5.8, 9.95], [4.74, 7.56, 2.1], [8.81, 7.91, 1.41]], "Si": [[9.07, 0.26, 0.26], [8.93, 10.15, 4.32], [1.59, 0.43, 10.67], [7.1, 6.83, 9.53], [6.19, 10.8, 0.32], [9.0, 0.86, 6.39], [6.0, 0.3, 6.9], [2.72, 3.27, 3.73], [1.9, 5.4, 8.44], [0.46, 4.0, 4.04], [10.45, 0.09, 9.04], [3.16, 4.0, 0.98], [4.22, 7.41, 8.66], [5.28, 6.06, 2.2], [5.27, 3.19, 10.47], [0.26, 9.0, 4.18], [4.98, 9.11, 6.2], [8.3, 8.72, 0.16], [1.18, 6.04, 0.14], [3.38, 0.18, 5.57], [10.84, 5.29, 6.85], [4.6, 0.44, 9.69], [6.56, 4.36, 4.35], [7.38, 4.76, 0.43]], "Sr": [[5.13, 1.24, 3.13], [1.14, 0.39, 2.5], [9.56, 6.08, 2.72], [3.6, 8.96, 0.19], [2.56, 7.19, 3.3], [0.52, 2.34, 6.96], [10.9, 3.36, 0.33], [7.15, 6.81, 5.67], [11.3, 8.65, 1.17], [7.92, 4.15, 7.81], [1.67, 9.91, 7.8], [9.71, 8.5, 7.05], [4.26, 3.45, 7.07], [8.78, 2.41, 3.13], [6.56, 9.02, 2.91]]}}, "density": {"method": "The volume that VASP's r²SCAN+rVV10 gave after the learned potential's quench.", "known_error": "It was 4% from the measured density (root mean square) in 45 oxide glasses and dense films.", "g_per_cm3": 3.36}, "thermal_conductivity": {"method": "Calculated by the harmonic theory of Allen and Feldman, in r²SCAN+rVV10 without spin, by our plane-wave PAW DFT code. That relaxed the cell's atoms again at its volume, to 0.003 eV/Å, and found its force constants by perturbation theory, at 500 eV and Γ. They were interpolated to 4×4×4 wavevectors, with the long-ranged forces of the Born charges. A mode's diffusivity sums its couplings to the others by the heat flux, and we gave that sum's delta function a Gaussian's standard deviation of 1.2 meV, which is four spacings of the lower half of the modes. The modes have Bose–Einstein statistics, and the structure is frozen at every temperature. Anharmonicity, the long free paths of sound waves, any electrons' heat and a film's interfaces are left out.", "known_error": "It usually reads low, and it failed its check on films. For about 55 bulk oxide glasses at room temperature, it gave a median 0.8 of the measured value, and 0.65 to 1.1 for eight in ten. About a quarter of those were measured as diffusivities, which we multiplied by our own heat capacities. For 19 oxide and nitride films the median was 0.8 too, but that range was 0.5 to 1.6, and it predicted the changes between one laboratory's films no better than assuming none. In–Zn and In–Ga–Zn oxides read 0.45 to 0.75, and no oxide of Hf or Zr could be checked. Other temperatures are nearly unchecked, and the cold values can be much lower still, as Si₃N₄'s was at 100 K.", "at_300_k_w_per_m_k": 0.645, "along_x_y_and_z_at_300_k_w_per_m_k": [0.722, 0.569, 0.643], "by_temperature_w_per_m_k": {"100 K": 0.395, "150 K": 0.498, "200 K": 0.565, "250 K": 0.611, "300 K": 0.645, "400 K": 0.693, "500 K": 0.723, "600 K": 0.743}}, "dielectric_response": {"method": "Perturbation theory in r²SCAN+rVV10 by our DFT code, on a shifted 2×2×2 mesh, with the ions' part from the harmonic modes at Γ. One soft mode can dominate that part in a cell.", "known_error": "These weren't themselves checked against measurements. In 356 oxide cells both constants were a median 2% above those of a method in VASP, whose static constant erred by about 25% against measured oxides. That one was 1.6 to 1.8 times too high for five of nine films with much La or Zr, and only 0.4 to 0.6 of the four highest measured constants, those of Nb₂O₅, SrTa₂O₆, LaLuO₃ and a bismuth borate.", "electronic_dielectric_constant": 2.6, "static_dielectric_constant": 8.16, "mean_born_charges_e": {"O": -1.76, "Si": 3.09, "Sr": 2.43}}, "run_times": ["r²SCAN+rVV10 relaxation, perturbation theory with a field and Allen–Feldman sums in our DFT code (102 atoms): 418 s on 16 vCPUs (AMD EPYC)."]}